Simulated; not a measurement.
{"formula": "Zr2TiNi4Sb4", "space_group": "I-42m", "property": "Pockels effect", "method": {"name": "r²SCAN perturbation theory for χ⁽²⁾, the Raman tensors, the Born charges and the vibrations at Γ, in a clamped cell at 0 K and at low optical frequency", "program": "The DFT code, with our own scripts for combining those by Veithen, Gonze and Ghosez's formula", "known_error": "In our tests on three crystals whose gaps in r²SCAN are under 1.5 eV, CdSe's r was 0.9 times the measured one, GaAs's 1.4 times, and CuCl's had the wrong sign."}, "notes": ["r is in Voigt's notation, with x, y and z along a, b and c. Symmetry gives the entries that aren't listed, and all change sign in the inverted crystal.", "Each largest value is over all polarisations of the light and directions of the field. The field's sense, which isn't given, is the one that makes r positive, and its parts' signs follow that.", "A field E changes the refractive index n by −n³rE/2.", "The values leave out spin–orbit coupling."], "caution": "The crystal's structure or ground state is in some doubt; see the notes after the results.", "values": {"largest_r_pm_per_V": 0.9, "largest_n3r_pm_per_V": 73.7, "largest_n3r_over_the_permittivity_along_the_field_pm_per_V": 3.17, "of_the_largest_r": {"light_polarised": "at θ = 53° from z and φ = 45° from x", "field": "at θ = 58° from z and φ = 45° from x", "electrons_part_pm_per_V": 1.42, "ions_part_pm_per_V": -0.52, "clamped_permittivity_along_the_field": 23.2, "vibrations_that_give_most": [{"frequency_cm-1": 244, "part_pm_per_V": -0.2, "kinetic_energy": "41% on Ni, 36% on Zr and 14% on Sb"}, {"frequency_cm-1": 240, "part_pm_per_V": -0.12, "kinetic_energy": "50% on Ni and 42% on Ti"}, {"frequency_cm-1": 256, "part_pm_per_V": -0.12, "kinetic_energy": "34% on Ti, 26% on Zr, 20% on Sb and 19% on Ni"}]}, "r_pm_per_V": {"r41": 0.8, "r63": 0.75}, "electrons_parts_pm_per_V": {"r41": 1.24, "r63": 1.21}, "ions_parts_pm_per_V": {"r41": -0.44, "r63": -0.46}, "refractive_indices_for_light_polarised": {"across c": 4.353, "along c": 4.307}}, "structure": {"cell": {"a": 6.006, "c": 11.909}, "sites": [["Zr", "4d", 0, 0.5, 0.25], ["Ti", "2a", 0, 0, 0], ["Ni", "8i", 0.234, 0.234, 0.1254], ["Sb", "4c", 0, 0.5, 0], ["Sb", "4e", 0, 0, 0.2633]], "relaxed_in": "r²SCAN", "starting_structure": "a calculated one from the Open Quantum Materials Database"}, "ground_state": {"method": "r²SCAN", "program": "dft", "energy_above_hull_meV_per_atom": 13, "magnetic_order": "none"}, "notes_on_the_results": {"notes": ["The electrons' response keeps r²SCAN's own gap, which is about 0.6 eV on its k-mesh, though a mesh can miss the band edges. The cell is clamped, as above its acoustic resonances, so the part that a piezoelectric strain adds is left out.", "The product n³r is largest for about the same light and field as r.", "The ratio of n³r to the clamped permittivity along the field is largest for about the same light and field as r.", "The remaining notes are on the crystal's structure and ground state.", "Without spin–orbit coupling, a narrow gap in r²SCAN of a compound of Sb, Te, Hg or Tl can be too wide as well as too narrow."]}, "run_times": {"this_property": ["r²SCAN DFPT Raman tensors and χ⁽²⁾ with their ground state (11 atoms, 4×4×4 k-mesh, 6×6×6 k-mesh for the density and further k-points of its own for the field's response): 5.1 min on 16 vCPUs (Intel Xeon).", "r²SCAN DFPT Γ-point phonons, permittivity and Born charges with their ground state (11 atoms, 5×5×5 k-mesh, further k-points of its own for the field's response): 69 s on 16 vCPUs (AMD EPYC).", "Together these used 99 vCPU-minutes."]}}